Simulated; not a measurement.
{"formula": "Co2GaGe", "space_group": "P4/mmm", "property": "optical response and colour of a metal", "method": {"name": "r²SCAN", "program": "dft", "known_error": "In our tests on 21 metals, its reflectance near 633 nm missed the measured one by 4 percentage points in the median, but by 19 to 28 in copper, TiN and AuAl₂, and in an earlier test by 38 in VN."}, "notes": ["The spectrum is that of independent particles, without local fields or spin–orbit coupling. The free electrons' damping isn't calculated, but taken as 0.1 eV. The transitions between bands are smeared by 0.1 eV, and their lifetimes, which would smooth peaks and dips, are left out.", "A reflectance is a flat surface's at normal incidence, and the colour is that of its mirror reflection in daylight. They and ε are means over polarisations. The film is free-standing and has that mean ε, and the sunlight is AM1.5G. The sphere is far smaller than the wavelength, and a value for a range is a mean over photon energy. The dip is the lowest clear local minimum from 390 to 750 nm, and its place is only rough.", "These are the figures of the magnetic order that is given, and can change much with that order. The plasma energy and colour can be far off if the moments are false.", "The lowest plasmon is taken as the first energy at which ε₁ rises through zero with an ε₂ under 2, or under 5 if that zero is sharp. The strongest peak of energy loss can lie far higher. Over 8 eV ε₁ often grazes zero, so the plasmon can be many eV wide, and another zero could have counted. Its energy hasn't been tested against measurement.", "The remaining notes are on the crystal's structure and ground state.", "r²SCAN puts the magnetic metals Cr, Fe and Co too low in energy beside many of their compounds, so one that has been made can seem unstable, most of all where that element is among its competing phases.", "r²SCAN can give a metal moments that are too large, or that the real one lacks, and can choose the wrong order."], "structure": {"cell": {"a": 4.051, "c": 2.872}, "sites": [["Co", "2e", 0, 0.5, 0.5], ["Ga", "1a", 0, 0, 0], ["Ge", "1c", 0.5, 0.5, 0]], "relaxed_in": "r²SCAN", "starting_structure": "a calculated one from the Alexandria database"}, "values": {"unscreened_plasma_energy_of_free_electrons_eV": 5.75, "polarisation_of_plasmon_and_onset": "none, as they are those of the mean ε", "lowest_plasmon_eV": 20.16, "interband_onset_eV": null, "reflectance_percent": {"450 nm": 48, "550 nm": 51, "633 nm": 48, "650 nm": 47}, "permittivity_at_633_nm": {"ε1": 5.9, "ε2": 18}, "dip_in_reflectance": {"wavelength_nm": 740, "reflectance_percent": 44}, "interband_ε2": {"0.5 eV": 16, "0.75 eV": 20, "1 eV": 11, "1.25 eV": 10, "1.5 eV": 13, "2 eV": 18, "3 eV": 8.3, "5 eV": 14}, "colour_CIELAB": {"L*": 76, "a*": -2, "b*": 2, "C*": 3}, "sunlight_absorbed_by_an_opaque_piece_percent": 46, "daylight_through_a_10_nm_film_percent": 25, "width_of_hyperbolic_range_eV": 0.0, "absorption_of_a_small_sphere_in_water_um2_per_um3": {"400 to 700 nm": 18, "700 to 1350 nm": 8.6}, "mean_interband_ε2_from_800_to_2500_nm": 13}, "ground_state": {"method": "r²SCAN", "program": "dft", "energy_above_hull_meV_per_atom": 90, "magnetic_order": "ferromagnetic"}, "notes_on_the_results": {"notes": ["The free electrons' plasma energy is 5.75 eV (5.7 across c and 5.8 along c). The mean ε₁ first rises through zero at 1.38 eV, but with an ε₂ of 13 that is too damped to count as a plasmon. The lowest zero that is sharp, or has little loss, is the plasmon at 20.16 eV.", "Up to 8 eV, the mean ε₂ of the transitions between bands has local peaks of 19 at 2.1 eV and 22 at 5.9 eV. It is already over 1 at 0.3 eV, the lowest energy that is looked at, so no onset is given. A clear window, in which it stays under 1 just above the plasmon, is looked for only where the plasmon lies under 5 eV.", "Between 0.5 and 5 eV, a small sphere of it in water absorbs with its most prominent peak at 3.04 eV, where its cross-section for each volume is 34 μm² per μm³ and ε is −0.15 + 7.9i for the polarisation that absorbs most. The sphere's plasmon needs ε₁ near −3.5 and a small ε₂.", "From 2.49 eV to 2.64 eV, ε₁ is negative for one polarisation and positive for another, and that is the widest of several such stretches. But to count as hyperbolic it has to be larger in size than ε₂ in both, and no such range is 0.05 eV wide. Within that stretch it comes nearest at 2.54 eV, where ε is −0.62 + 15i across c and 0.57 + 14i along c."]}, "run_times": {"this_property": ["r²SCAN single point with independent-particle optics (4 atoms, 4,096 k-points, 58 bands, k·p interpolation between the k-points, spin-polarised): 2.0 min on 4 vCPUs (AMD EPYC)."]}}